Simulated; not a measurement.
{"formula": "ScIn(BO3)2", "space_group": "R-3", "property": "point defect", "of": {"defect": "interstitial H"}, "method": {"name": "HSE06 supercell at one k-point, with the atoms held where r²SCAN left them after a search in PBEsol, and corrected for its size", "program": "VASP 6.6.1, with our DFT code for the band gap and the permittivities, and pydefect 0.10.1 for the correction", "known_error": "Hydrogen's levels were 0.09 eV from measured ones on average in eight semiconductors, though in wide gaps it came out deep where a shallow state is also seen."}, "notes": ["Charges from +1 to −1 were calculated, in a supercell of 80 atoms whose images lie 9.6 Å apart. There, at one mean-value k-point, away from Γ, VASP relaxed eight defect structures with PBEsol, and then, with r²SCAN, the best at each charge that the defect held. A relaxation stops, often at its first step in the second functional, once it is predicted to gain under 4 meV more in the first or 8 meV in the second, and that gain is counted. One that runs out of steps may have up to 50 meV left. The size correction (after Kumagai and Oba) uses a static permittivity of 10.4 to 10.9 by axis.", "Only its likeliest places were calculated, so a lower one may have been missed. Only the nearest neighbours are listed, so longer bonds may be left out.", "The remaining notes are on the crystal's structure and ground state.", "The gap in r²SCAN is typically 20 to 30% too narrow, by our tests."], "caution": "Some of these results are doubtful; see the notes after them.", "values": {"host_band_gap_eV": 5.97, "stable_charges": [1, -1], "transition_levels": [{"charges": "+1/-1", "above_valence_band_eV": 4.17, "below_conduction_band_eV": 1.8}]}, "structure": {"cell": {"a": 4.804, "c": 15.387}, "sites": [["Sc", "3a", 0, 0, 0], ["In", "3b", 0, 0, 0.5], ["B", "6c", 0, 0, 0.2503], ["O", "18f", 0.0084, 0.2907, 0.7493]], "relaxed_in": "r²SCAN", "starting_structure": "a calculated one, made by putting other elements into a structure from the Materials Project or the Crystallography Open Database and relaxing it with the learned potential PET-OMat"}, "ground_state": {"method": "r²SCAN", "program": "our DFT code", "energy_above_hull_meV_per_atom": 0, "magnetic_order": "none"}, "notes_on_the_results": {"notes": ["VASP then ran HSE06 on four of the defect's structures and on the perfect cell, with the atoms held. Those are the states that were stable in r²SCAN or might become so, and the hybrid hasn't tested any other charge. The valence-band top is the perfect cell's highest level, moved by r²SCAN's step from its k-point to the true top, and the gap of 6.0 eV is HSE06's by our DFT code.", "As the Fermi level rises through the gap, the defect's charge goes from +1 to −1. (+1/−1) lies 4.17 eV above the valence-band top and 1.80 eV below the conduction-band bottom. It takes more than one electron at once (negative U), and there the charge 0 lies 1.26 eV higher.", "Counting from the valence-band top, the study from r²SCAN's energies, in the same gap, has (+1/−1) at 4.06 eV.", "At a charge of +1, it has 1 O at 1.06 Å. At a charge of −1, it has 1 B at 1.20 Å.", "HSE06 often makes so wide a gap too narrow, by a few tenths of an eV or, in the widest, by over 2 eV, so levels may lie further from one edge or both than is given, and one just inside the true gap may be missed."]}, "run_times": {"this_property": ["Our DFT code, r²SCAN single point (10 atoms, 100 k-points): 7 s on 4 vCPUs (Intel Xeon Platinum 8488C).", "Our DFT code, HSE06 single point with band energies (10 atoms, 4×4×4 k-mesh, bands at 1 k-point): 16 s on 16 vCPUs (AMD EPYC).", "Our DFT code, r²SCAN single point with band energies (10 atoms, 196 k-points, bands at 4 k-points): 6 s on 4 vCPUs (Intel Xeon).", "Our DFT code, r²SCAN DFPT Γ-point phonons, permittivity and Born charges with their ground state (10 atoms, 100 k-points, further k-points of its own for the field's response): 15 s on 16 vCPUs (AMD EPYC).", "pydefect, finite-size charge corrections, 18 runs: 2 to 3 s each on 4 vCPUs (AMD EPYC), summing to 46 s.", "Its runs, timed or not, include those on the perfect crystal, and the semilocal search for the defect's structures."]}}